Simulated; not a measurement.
{"formula": "V4MoSn", "space_group": "Cmmm", "property": "orbital make-up of the electronic states", "method": {"name": "r²SCAN, with Löwdin's projections of the states", "program": "our DFT code", "known_error": "In our tests on 61 crystals, our DFT code and VASP agreed within 0.05 eV on a centre and 1 point on a share nine times in ten, but another choice of orbitals often changes a share by 10 to 60% of itself, and typically moves a centre by 0.1 eV, or by 0.3 for an early metal's d and 0.7 for a metal's p."}, "notes": ["Our DFT code projects the states on free atoms' orbitals, made orthogonal by Löwdin's method, and our own script averages over energy, so counts and shares are approximate.", "A shell's centre is the mean energy of the middle 80% of its filled states, over all its element's atoms, and its marks are the means around their 10% and 90% points. Its count includes its share of the bonds, so a formally empty shell has one too.", "Energies are from the Fermi level, and states are counted down to −17 eV. A shell may have gaps between its marks, so its centre is a mean and needn't be a level. Weight in a distant band can pull a mark far out, and the centre too.", "Densities of states are of both spins, and are converged to about 5%, except beside narrow peaks and in dips. Those at the Fermi level are averaged over about 0.1 eV, so beside a steep edge they take in its tail.", "The rest of the states lies in shells that aren't named, such as most elements' outer s, or in no orbital, as between the atoms. Most metals' empty p shells aren't projected on, so their neighbours' counts and shares take in part of that weight.", "These states are calculated without spin–orbit coupling, which would split Sn 5p.", "The remaining notes are on the crystal's structure and ground state.", "r²SCAN can give a metal moments that are too large, or that the real one lacks, and can choose the wrong order."], "values": {"filled_shells": {"V 3d": {"electrons_per_atom": 4.0, "centre_eV": -1.59, "lower_mark_eV": -3.5, "upper_mark_eV": -0.4}, "Mo 4d": {"electrons_per_atom": 5.4, "centre_eV": -2.22, "lower_mark_eV": -4.1, "upper_mark_eV": -0.8}, "Sn 5s": {"electrons_per_atom": 1.3, "centre_eV": -8.78, "lower_mark_eV": -9.6, "upper_mark_eV": -5.1}, "Sn 5p": {"electrons_per_atom": 3.1, "centre_eV": -3.77, "lower_mark_eV": -5.4, "upper_mark_eV": -1.4}}, "states_at_the_fermi_level_per_eV_per_atom": 0.8, "mean_states_per_eV_per_atom_in_ranges_from_the_fermi_level": {"−1.5 to 0 eV": 1.21, "−0.3 to 0 eV": 0.85, "0 to 0.3 eV": 0.88, "0 to 1.5 eV": 0.8}, "shares_at_the_fermi_level_percent": {"V 3d": 78, "Mo 4d": 9, "Sn 5p": 3, "Sn 5s": 1, "the rest": 9}, "states_at_the_fermi_level_per_eV_per_atom_of_its_element": {"V 3d": 0.94, "Mo 4d": 0.46, "Sn 5s": 0.042, "Sn 5p": 0.14}}, "structure": {"cell": {"a": 4.363, "b": 9.298, "c": 4.416}, "sites": [["V", "4i", 0, 0.3253, 0], ["V", "4j", 0, 0.1793, 0.5], ["Mo", "2a", 0, 0, 0], ["Sn", "2c", 0.5, 0, 0.5]], "relaxed_in": "r²SCAN", "starting_structure": "a calculated one from the Alexandria database"}, "ground_state": {"method": "r²SCAN", "program": "our DFT code", "energy_above_hull_meV_per_atom": 94, "magnetic_order": "antiferromagnetic"}, "notes_on_the_results": {"notes": ["Within 1.5 eV of the Fermi level the density of states, per eV and atom and averaged over about 0.1 eV, is highest (1.70) at −1.40 eV. It stays above half of that from −2.68 to −0.73 eV, which reaches beyond those 1.5 eV. Within 1.5 eV of the Fermi level it is lowest (0.36) at +0.80 eV."]}, "run_times": {"this_property": ["Our DFT code, r²SCAN single point with density of states (12 atoms, 280 k-points, 1,755-point k-mesh for the density of states, spin-polarised): 83 s on 16 vCPUs (Intel Xeon)."]}}